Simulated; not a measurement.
{"formula": "YNiC2", "space_group": "Amm2", "property": "relaxed structure and ground state", "method": {"name": "rev-vdW-DF2", "program": "VASP 6.6.1", "in_general": "The crystal is relaxed with density functional theory in VASP, a plane-wave PAW code, using rev-vdW-DF2, a nonlocal van der Waals functional, with spin. DFT starts from a learned potential's guess (PET-MAD or PET-OMat) where that lies near the starting structure, and from the starting structure too where the guess goes far. A few collinear magnetic orders are tried wherever a moment survives, and the relaxation keeps the starting symmetry unless such an order lowers it. All this is at 0 K, for perfectly ordered crystals, without zero-point energy, spin–orbit coupling or a Hubbard U. VASP gives the energies, forces and stresses, and our own optimiser moves the atoms and the cell, with the stress corrected for the finite cutoff."}, "values": {"volume_Å3_per_atom": 12.05, "density_g_per_cm3": 5.91, "formation_energy_eV_per_atom": -0.421, "band_gap_eV": 0.0, "magnetic_order": "none"}, "structure": {"cell": {"a": 3.576, "b": 4.501, "c": 5.991}, "sites": [["Y", "2a", 0, 0, 0], ["Ni", "2b", 0.5, 0, 0.389], ["C", "4e", 0.5, 0.1524, 0.6999]], "relaxed_in": "rev-vdW-DF2", "starting_structure": "a calculated one from the Materials Project", "before_relaxation": {"space_group": "Amm2", "cell": {"a": 3.611, "b": 4.486, "c": 5.982}, "sites": [["Y", "2a", 0, 0, 0], ["Ni", "2b", 0.5, 0, 0.3897], ["C", "4e", 0.5, 0.1526, 0.6999]]}}, "notes_on_the_results": {"notes": ["Relaxed YNiC₂: space group Amm2, 4 atoms in the primitive cell, 12.05 Å³ per atom, 5.91 g/cm³", "Neighbours: Y has 8 C (4 at 2.63 and 4 at 2.66 Å) and 6 Ni (2 at 2.94 and 4 at 2.95 Å). Ni has 4 C (2 at 1.93 and 2 at 1.98 Å) and 6 Y (2 at 2.94 and 4 at 2.95 Å). C has 1 C at 1.37 Å, 2 Ni at 1.93 and 1.98 Å and 4 Y (2 at 2.63 and 2 at 2.66 Å). The shortest Y–Y distance is 3.58 Å and Ni–Ni 3.58 Å.", "Formation energy: −0.421 eV per atom, from hcp Y (space group P6_3/mmc), ferromagnetic fcc Ni (space group Fm-3m) and graphite (space group P6_3/mmc).", "Magnetism: no moments. No lower state came from starting with parallel spins.", "Band gap (rev-vdW-DF2): none, so it is a metal. The density of states at the Fermi level, averaged over about 0.1 eV, is 0.31 per eV per atom."]}, "run_times": {"this_calculation": ["VASP, rev-vdW-DF2 single point, 4 runs (4 atoms, light settings): from 27 s (105 k-points, spin-polarised) to 44 s (504 k-points, spin-polarised) on 16 vCPUs, summing to 2.3 min.", "The learned potential PET-OMat, finite-difference Hessian to precondition DFT's relaxation, 2 runs (4 atoms): 7 to 9 s each on 4 vCPUs (AMD EPYC).", "VASP, rev-vdW-DF2 relaxation, 2 runs (4 atoms): 74 s (448 k-points, 3 steps) and 6.9 min (2,352 k-points, 4 steps) on 16 vCPUs (AMD EPYC).", "VASP, rev-vdW-DF2 single point with band energies (4 atoms, 972 k-points, bands at 386 k-points): 77 s on 16 vCPUs (AMD EPYC).", "Together these used 3.1 vCPU-hours."]}}